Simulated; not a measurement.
{"property": "XPS core-level shifts at a defect", "host": "β-Ga₂O₃", "formula": "Ga2O3", "space_group": "C2/m", "defect": "N on a site of O next to N on a site of O", "symbol": "N_O–N_O(+2)", "charge": 2, "series": ["Core-level shifts of N in β-Ga₂O₃", "Core-level shifts of the host's atoms around a guest on a site of O next to N on a site of O in β-Ga₂O₃"], "method": "Every value is calculated by DFT, and not measured, in the plane-wave PAW program VASP 6.6.1. The cell has 170 sites, on a lattice from r²SCAN in our DFT code, with one mean-value k-point, a cutoff of 410 eV, a finer grid for the density than usual and the PAW files Ga_d_GW, N and O. The start is the lowest state of this charge in an earlier search of many sites, shapes and spins, in r²SCAN and HSE06. Its relaxation is in the meta-GGA r²SCAN, as a closed shell. That state's bonds, charges and core levels are used to choose at most three atoms, within 5.5 Å of the defect. On that structure, r²SCAN, the screened hybrid HSE06 and the GGA PBEsol give each one's binding energy as the difference of two total energies (ΔSCF), without and with a whole core hole. Its electron leaves the cell, the valence electrons relax, and the atoms and the other core electrons are held. The hole has no spin, and there is no spin–orbit coupling. Such an energy holds a constant of the PAW file, so only its shift is given, from a reference in the same supercell. Our own code aligns each cell with the perfect one by its far atoms' core levels, and takes out the potential of a charged defect's images, as Kumagai and Oba's point charges (Phys. Rev. B 89, 195205) in the crystal's calculated static permittivity. Bader charges are from critic2, with the smooth valence density summed in the whole density's basins, so they can differ from all-electron ones. The warm-ups start from neutral atoms' density, which in a charged cell draws a harmless warning from VASP's mixer (BRMIX).", "definitions": "A positive shift is to a higher binding energy. It's that between two peaks of one sample, with one Fermi level, in the limit of few defects. A defect that moves the Fermi level also moves all the peaks together, which isn't counted. A charged defect's own potential is counted, with no screening by free carriers or by a nearby defect of the other sign. The initial-state part is from the Kohn–Sham core level in the ground state, and the screening part is the rest, which is negative where the electrons screen the hole better than at the reference. The final state is the one that an SCF with a closed shell reached, and there are no satellites, widths or intensities. Few atoms lie beside a dilute defect, so a shift doesn't show that its peak could be seen. A small v is a vacancy.", "lab_check": "This method missed its lab check, whose mark was a mean miss of 25%. On 36 shifts of a host's atom with one or two known bonds changed, r²SCAN's mean miss was 0.63 eV, or 56% of the measured shifts' mean size (59% in HSE06 and 52% in PBEsol). Of the 34 that were measured at 0.3 eV or more, it gave 33 the right sign and 1 almost no shift, but it gave the smaller shift of Si–H in silicon the wrong sign. All are lines of O, C, Si, Ge or As, so no metal's line was checked, and none was measured at a lone defect in a bulk crystal. They are of the same bond at a surface, at an interface or in a film, where its strain, screening and charge differ. Our shift was too large in 13 of the 14 where our defect was charged (mostly O–H), and too small in 15 of the 22 where it was neutral. On 6 shifts between two forms of a guest, mostly in heavily doped or implanted samples, r²SCAN's mean miss was 2.55 eV (89%), with every sign right. Most of that miss is from two shifts in SiO₂ between forms of opposite charge, which it made about 2.5 times too large.", "known_error": "In our tests in r²SCAN, a cell about twice as large moved 35 shifts at 16 charged defects by a mean 0.02 eV (1.5% of their mean size) and at most 0.08, and 12 shifts at 6 neutral ones by a mean 0.04 eV (6%) and at most 0.15, at a deep defect in silicon. A cutoff of 600 eV with harder PAW files for the light elements moved 20 shifts by a mean 0.01 eV (0.7%). Like atoms' core levels in the perfect cells differ by up to 0.04 eV, and mostly by under 0.01, so a shift of under 0.1 eV means little. Searching 61 defects again, with three times the random moves, found a lower state at 7 of their 183 stable charges (4%).", "lines": [{"line": "N 1s", "atom": "N1", "which": "the defect's own N", "neighbours_in_r²SCAN": "1 N at 1.25 Å and 2 Ga at 1.99 to 2.18 Å", "Bader_charge_in_r²SCAN_e": -0.57, "against": "the line of N_O(-1) in the same crystal", "note": "With the hole the lowest empty level lies only 0.04 eV in r²SCAN and 0.04 eV in PBEsol above the highest filled one, at this k-point, and the far atoms feel only part of the charge that they do of a hole in the perfect crystal (62% in PBEsol). So some charge may have fallen towards that hole, or another final state may lie close by, and this shift is less sure.", "shift_eV": {"r²SCAN": 4.86, "HSE06": 5.15, "PBEsol": 4.46}, "agreement_between_methods": "The three methods agree on the sign. They span 0.69 eV, or 14% of their mean size.", "parts_in_r²SCAN_eV": {"initial_state": 4.9, "screening": -0.04}, "alignment_and_images_included_in_r²SCAN_eV": 0.9, "reference_sites_in_r²SCAN": [{"neighbours": "4 Ga at 1.85 to 1.97 Å", "Bader_charge_e": -1.59}]}, {"line": "Ga 2p", "atom": "Ga3", "which": "the Ga whose bonds the defect changes most, or one of several such, which is on or near a site of its own, 2.0 Å from the nearest part of the defect", "neighbours_in_r²SCAN": "3 O at 1.81 to 1.84 Å and 1 N at 1.99 Å", "Bader_charge_in_r²SCAN_e": 1.84, "against": "the line of Ga on the same kind of site in the perfect crystal", "shift_eV": {"r²SCAN": 0.75, "HSE06": 0.79, "PBEsol": 0.71}, "shift_from_the_mean_line_of_all_its_sites_eV": {"r²SCAN": 0.79, "HSE06": 0.83, "PBEsol": 0.78}, "agreement_between_methods": "The three methods agree on the sign. They span 0.08 eV, or 11% of their mean size.", "parts_in_r²SCAN_eV": {"initial_state": 0.97, "screening": -0.22}, "alignment_and_images_included_in_r²SCAN_eV": 0.59, "reference_sites_in_r²SCAN": [{"is_this_atom's": true, "share": 0.5, "neighbours": "4 O at 1.84 to 1.87 Å", "Bader_charge_e": 1.91, "shift_from_the_mean_eV": 0.04}, {"share": 0.5, "neighbours": "6 O at 1.94 to 2.08 Å", "Bader_charge_e": 2.0, "shift_from_the_mean_eV": -0.04}]}, {"line": "O 1s", "atom": "O18", "which": "of the O at and around the defect, the one with the largest initial-state shift, which is on or near a site of its own, 3.2 Å from the nearest part of the defect", "neighbours_in_r²SCAN": "4 Ga at 1.91 to 2.07 Å", "Bader_charge_in_r²SCAN_e": -1.3, "against": "the line of O on the same kind of site in the perfect crystal", "shift_eV": {"r²SCAN": 0.88, "HSE06": 0.91, "PBEsol": 0.84}, "shift_from_the_mean_line_of_all_its_sites_eV": {"r²SCAN": 0.98, "HSE06": 1.01, "PBEsol": 0.96}, "agreement_between_methods": "The three methods agree on the sign. They span 0.07 eV, or 8% of their mean size.", "parts_in_r²SCAN_eV": {"initial_state": 1.0, "screening": -0.12}, "alignment_and_images_included_in_r²SCAN_eV": 0.57, "reference_sites_in_r²SCAN": [{"is_this_atom's": true, "share": 0.33, "neighbours": "4 Ga at 1.87 to 2.08 Å", "Bader_charge_e": -1.31, "shift_from_the_mean_eV": 0.1}, {"share": 0.33, "neighbours": "3 Ga at 1.84 to 1.94 Å", "Bader_charge_e": -1.3, "shift_from_the_mean_eV": 0.12}, {"share": 0.33, "neighbours": "3 Ga at 1.84 to 1.94 Å", "Bader_charge_e": -1.3, "shift_from_the_mean_eV": -0.22}]}], "structure_in_r²SCAN": {"shape": "One N lies 0.98 Å from a 3-fold site of O, with 1 N at 1.25 Å and 2 Ga at 1.99 to 2.18 Å. One N lies 0.98 Å from a 3-fold site of O, with 1 N at 1.25 Å and 2 Ga at 1.99 to 2.18 Å. Those two atoms are 1.25 Å apart. The site of O that holds N is of kind 3 of 3, which has 3 Ga at 1.84 to 1.94 Å in the perfect crystal. The site of O that holds N is of kind 3 of 3, which has 3 Ga at 1.84 to 1.94 Å in the perfect crystal.", "largest_force_eV_per_Å": 0.02, "triplet_above_the_closed_shell_at_this_structure_and_k_point_eV": 0.91, "nearest_and_most_shifted_atoms": {"columns": "atom, x, y and z (Å from the defect's middle), Bader charge (e), and initial-state shift (eV; Ga 2p, N 1s and O 1s) from its own site in the perfect crystal, or for one of the defect's own atoms from its reference", "rows": ["N1 -0.587 0.148 0.151 -0.57 +4.90", "N2 0.588 -0.148 -0.151 -0.58 +4.90", "Ga3 1.704 -0.723 1.388 +1.84 +0.97", "Ga4 -1.704 0.724 -1.388 +1.84 +0.97", "Ga5 1.518 0.869 -1.841 +1.95 +0.92", "Ga6 -1.519 -0.869 1.843 +1.95 +0.92", "O7 -1.175 -2.359 0.625 -1.29 +0.58", "O8 1.176 2.359 -0.623 -1.29 +0.58", "O9 0.326 -0.781 2.604 -1.30 +0.71", "O10 -0.326 0.781 -2.604 -1.30 +0.71", "O11 -2.685 -0.809 -1.480 -1.28 +0.71", "O12 2.685 0.808 1.480 -1.28 +0.71", "Ga13 -1.680 -2.327 -1.146 +1.91 +0.63", "Ga14 1.680 2.326 1.149 +1.91 +0.62", "Ga15 1.609 -2.443 -1.994 +1.95 +1.13", "Ga16 -1.610 2.444 1.993 +1.95 +1.13", "O17 -1.728 0.776 3.088 -1.30 +1.00", "O18 1.729 -0.775 -3.088 -1.30 +1.00"]}, "references": {"N_O(-1)": "One N lies on a 4-fold site of O, with 4 Ga at 1.85 to 1.97 Å. The site of O that holds N is of kind 1 of 3, which has 4 Ga at 1.87 to 2.07 Å in the perfect crystal."}, "primitive_cell_Å": ["0.0000 3.0398 0.0000", "-1.3888 0.0000 5.6410", "6.1283 -1.5199 0.0022"], "supercell_matrix": [[-2, -2, -1], [-4, 1, 0], [1, -1, -2]], "nearest_image_Å": 12.6}, "run_times": ["r²SCAN relaxation in VASP, with core levels and a triplet's single point, 2 runs (170 atoms): 1,278 to 1,803 s each on 16 vCPUs (AMD EPYC, Intel Xeon).", "r²SCAN relaxation of the perfect cell in VASP, with core levels (170 atoms): 1,010 s on 16 vCPUs (AMD EPYC).", "r²SCAN single point in VASP, and its Bader charges in critic2, 3 runs (170 atoms): 513 to 616 s each on 16 vCPUs (AMD EPYC).", "r²SCAN single points without a core hole and with each, in VASP, from a semilocal warm-up, 4 runs (170 atoms): 1,488 to 3,318 s each on 16 vCPUs (AMD EPYC).", "HSE06 single point without a core hole, in VASP, from a semilocal warm-up, 3 runs (170 atoms): 2,408 to 3,393 s each on 16 vCPUs (AMD EPYC, Intel Xeon).", "HSE06 single point with a core hole, in VASP, from a semilocal warm-up, 9 runs (170 atoms): 2,048 to 4,389 s each on 16 vCPUs (AMD EPYC, Intel Xeon).", "PBEsol single points without a core hole and with each, in VASP, from a semilocal warm-up, 4 runs (170 atoms): 427 to 1,552 s each on 16 vCPUs (AMD EPYC, Intel Xeon).", "PBEsol single point without a core hole, in VASP, from a semilocal warm-up (170 atoms): 371 s on 16 vCPUs (AMD EPYC)."]}